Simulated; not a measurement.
{"formula": "NiBSe3", "space_group": "C2/m", "property": "effective masses", "method": {"name": "r²SCAN+rVV10 without spin–orbit coupling or phonons, as the bare bands' conductivity masses, averaged over each edge's carriers at 300 K", "program": "The DFT code and BoltzTraP2 26.3.1", "known_error": "We have no test on the edges of a gap that may lie between d levels, whose masses depend strongly on the functional."}, "notes": ["The layers lie in the ab plane.", "A carrier's mass is the harmonic mean over directions.", "The distance to the next band is the least at one k-point, among the states within 0.1 eV of the edge.", "Coordinates of k are in the reciprocal axes of the conventional cell."], "caution": "Some of these results are doubtful; see the notes after them.", "values": {"electron_mass_mₑ": 0.48, "electron_masses_by_direction_mₑ": {"at 3° from a": 0.36, "along b": 0.4, "at 3° from the normal to the ab plane": 0.98}, "electron_mass_within_layers_mₑ": 0.38, "electron_density_of_states_mass_mₑ": 1.6, "effective_density_of_conduction_states_at_300_K_per_cm3": 4.9e+19, "conduction_bottom_at": "near k = (0.24, 0.65, 0.28)", "distance_to_the_next_conduction_band_eV": 0.4, "hole_mass_mₑ": 0.59, "hole_masses_by_direction_mₑ": {"along b": 0.4, "along a": 0.41, "normal to the ab plane": 7.4}, "hole_mass_within_layers_mₑ": 0.41, "hole_density_of_states_mass_mₑ": 1.4, "effective_density_of_valence_states_at_300_K_per_cm3": 4.1e+19, "valence_top_at": "Γ", "distance_to_the_next_valence_band_eV": 0.0}, "structure": {"cell": {"a": 5.802, "b": 10.04, "c": 6.479, "beta": 107.37}, "sites": [["Ni", "4g", 0, 0.1666, 0], ["B", "4i", 0.4543, 0, 0.8637], ["Se", "4i", 0.2383, 0, 0.2329], ["Se", "8j", 0.2473, 0.3298, 0.2311]], "relaxed_in": "r²SCAN+rVV10", "starting_structure": "a calculated one, made by putting other elements into a structure from the Materials Project or the Crystallography Open Database and relaxing it with the learned potential PET-OMat"}, "ground_state": {"method": "r²SCAN+rVV10", "program": "dft", "energy_above_hull_meV_per_atom": 27, "magnetic_order": "none"}, "notes_on_the_results": {"notes": ["The gap of these bands, 0.11 eV, is well under HSE06's with spin–orbit coupling, 0.26, but HSE06 can overstate the gaps of such compounds, so either may be the nearer.", "The remaining notes are on the crystal's structure and ground state.", "In r²SCAN+rVV10, a gap as narrow as this crystal's is often half the real one, or less."]}, "run_times": {"this_property": ["r²SCAN+rVV10 single point with band energies, 5 runs (10 atoms, 135 k-points): from 11 s (bands at 88 k-points) to 22 s (bands at 320 k-points) on 16 vCPUs (AMD EPYC), summing to 76 s.", "r²SCAN+rVV10 single point with band energies (10 atoms, 135 k-points, bands at 1 k-point): 17 s on 4 vCPUs (AMD EPYC).", "BoltzTraP2, band interpolation and Boltzmann transport (10 atoms, 5 bands, 594 irreducible k-points): 8 s on 4 vCPUs (AMD EPYC).", "Together these used 22 vCPU-minutes."]}}